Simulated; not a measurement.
{"property": "XPS core-level shifts at a defect", "host": "rutile GeO₂", "formula": "GeO2", "space_group": "P4_2/mnm", "defect": "a vacancy of O", "symbol": "v_O(+2)", "charge": 2, "series": ["Core-level shifts of the host's atoms around native defects in rutile GeO₂"], "method": "Every value is calculated by DFT, and not measured, in the plane-wave PAW program VASP 6.6.1. The cell has 144 sites, on a lattice from r²SCAN in our DFT code, with one mean-value k-point, a cutoff of 410 eV, a finer grid for the density than usual and the PAW files Ge_d_GW and O. The start is the lowest state of this charge in an earlier search of many sites, shapes and spins, in r²SCAN and HSE06. Its relaxation is in the meta-GGA r²SCAN, as a closed shell. That state's bonds, charges and core levels are used to choose at most three atoms, within 5.5 Å of the defect. On that structure, r²SCAN, the screened hybrid HSE06 and the GGA PBEsol give each one's binding energy as the difference of two total energies (ΔSCF), without and with a whole core hole. Its electron leaves the cell, the valence electrons relax, and the atoms and the other core electrons are held. The hole has no spin, and there is no spin–orbit coupling. Such an energy holds a constant of the PAW file, so only its shift is given, from a reference in the same supercell. Our own code aligns each cell with the perfect one by its far atoms' core levels, and takes out the potential of a charged defect's images, as Kumagai and Oba's point charges (Phys. Rev. B 89, 195205) in the crystal's calculated static permittivity. Bader charges are from critic2, with the smooth valence density summed in the whole density's basins, so they can differ from all-electron ones. The warm-ups start from neutral atoms' density, which in a charged cell draws a harmless warning from VASP's mixer (BRMIX).", "definitions": "A positive shift is to a higher binding energy. It's that between two peaks of one sample, with one Fermi level, in the limit of few defects. A defect that moves the Fermi level also moves all the peaks together, which isn't counted. A charged defect's own potential is counted, with no screening by free carriers or by a nearby defect of the other sign. The initial-state part is from the Kohn–Sham core level in the ground state, and the screening part is the rest, which is negative where the electrons screen the hole better than at the reference. The final state is the one that an SCF with a closed shell reached, and there are no satellites, widths or intensities. Few atoms lie beside a dilute defect, so a shift doesn't show that its peak could be seen. A small v is a vacancy.", "lab_check": "This method missed its lab check, whose mark was a mean miss of 25%. On 36 shifts of a host's atom with one or two known bonds changed, r²SCAN's mean miss was 0.63 eV, or 56% of the measured shifts' mean size (59% in HSE06 and 52% in PBEsol). Of the 34 that were measured at 0.3 eV or more, it gave 33 the right sign and 1 almost no shift, but it gave the smaller shift of Si–H in silicon the wrong sign. All are lines of O, C, Si, Ge or As, so no metal's line was checked, and none was measured at a lone defect in a bulk crystal. They are of the same bond at a surface, at an interface or in a film, where its strain, screening and charge differ. Our shift was too large in 13 of the 14 where our defect was charged (mostly O–H), and too small in 15 of the 22 where it was neutral. On 6 shifts between two forms of a guest, mostly in heavily doped or implanted samples, r²SCAN's mean miss was 2.55 eV (89%), with every sign right. Most of that miss is from two shifts in SiO₂ between forms of opposite charge, which it made about 2.5 times too large.", "known_error": "In our tests in r²SCAN, a cell about twice as large moved 35 shifts at 16 charged defects by a mean 0.02 eV (1.5% of their mean size) and at most 0.08, and 12 shifts at 6 neutral ones by a mean 0.04 eV (6%) and at most 0.15, at a deep defect in silicon. A cutoff of 600 eV with harder PAW files for the light elements moved 20 shifts by a mean 0.01 eV (0.7%). Like atoms' core levels in the perfect cells differ by up to 0.04 eV, and mostly by under 0.01, so a shift of under 0.1 eV means little. Searching 61 defects again, with three times the random moves, found a lower state at 7 of their 183 stable charges (4%).", "lines": [{"line": "Ge 2p", "atom": "Ge1", "which": "the Ge whose bonds the defect changes most, or one of several such, which is on or near a site of its own, 2.1 Å from the nearest part of the defect", "neighbours_in_r²SCAN": "5 O at 1.77 to 1.87 Å", "Bader_charge_in_r²SCAN_e": 2.51, "against": "the line of Ge in the perfect crystal", "shift_eV": {"r²SCAN": 1.01, "HSE06": 1.06, "PBEsol": 0.99}, "agreement_between_methods": "The three methods agree on the sign. They span 0.07 eV, or 7% of their mean size.", "parts_in_r²SCAN_eV": {"initial_state": 1.09, "screening": -0.08}, "alignment_and_images_included_in_r²SCAN_eV": 0.47, "reference_sites_in_r²SCAN": [{"neighbours": "6 O at 1.88 to 1.91 Å", "Bader_charge_e": 2.58}]}, {"line": "O 1s", "atom": "O4", "which": "of the O at and around the defect, the one with the largest initial-state shift, which is on or near a site of its own, 2.2 Å from the nearest part of the defect", "neighbours_in_r²SCAN": "3 Ge at 1.82 to 2.14 Å", "Bader_charge_in_r²SCAN_e": -1.25, "against": "the line of O in the perfect crystal", "shift_eV": {"r²SCAN": 1.16, "HSE06": 1.21, "PBEsol": 1.12}, "agreement_between_methods": "The three methods agree on the sign. They span 0.09 eV, or 8% of their mean size.", "parts_in_r²SCAN_eV": {"initial_state": 1.32, "screening": -0.16}, "alignment_and_images_included_in_r²SCAN_eV": 0.47, "reference_sites_in_r²SCAN": [{"neighbours": "3 Ge at 1.88 to 1.91 Å", "Bader_charge_e": -1.29}]}], "structure_in_r²SCAN": {"shape": "A 3-fold site of O is empty.", "largest_force_eV_per_Å": 0.02, "triplet_above_the_closed_shell_at_this_structure_and_k_point_eV": 2.86, "nearest_and_most_shifted_atoms": {"columns": "atom, x, y and z (Å from the defect's middle), Bader charge (e), and initial-state shift (eV; Ge 2p and O 1s) from its own site in the perfect crystal, or for one of the defect's own atoms from its reference", "rows": ["Ge1 -0.960 -0.961 1.591 +2.51 +1.09", "Ge2 -0.961 -0.961 -1.592 +2.51 +1.09", "Ge3 1.521 1.520 0.000 +2.50 +0.90", "O4 -1.582 -1.582 0.000 -1.25 +1.32", "O5 0.455 2.133 1.386 -1.27 +0.90", "O6 2.134 0.455 1.386 -1.27 +0.90", "O7 0.455 2.133 -1.386 -1.27 +0.90", "O8 2.134 0.455 -1.386 -1.27 +0.90", "O9 -2.136 0.485 1.426 -1.28 +0.82", "O10 -2.137 0.486 -1.426 -1.28 +0.83", "O11 0.486 -2.137 1.426 -1.28 +0.82", "O12 0.486 -2.137 -1.426 -1.28 +0.83", "O13 -0.022 -0.022 2.886 -1.27 +0.75", "O14 -0.022 -0.023 -2.887 -1.27 +0.75", "O15 -1.727 2.699 0.000 -1.29 +0.46", "O16 2.699 -1.727 0.000 -1.29 +0.46", "O17 2.766 2.765 0.000 -1.31 +1.04"]}, "primitive_cell_Å": ["0.0000 0.0000 2.8701", "4.4116 0.0000 0.0000", "0.0000 4.4116 0.0000"], "supercell_matrix": [[3, 0, 2], [-3, 2, 0], [-3, 0, 2]], "nearest_image_Å": 12.3}, "run_times": ["r²SCAN relaxation in VASP, with core levels and a triplet's single point (143 atoms): 1,153 s on 16 vCPUs (AMD EPYC).", "r²SCAN relaxation of the perfect cell in VASP, with core levels (144 atoms): 446 s on 16 vCPUs (AMD EPYC).", "r²SCAN single point in VASP, and its Bader charges in critic2, 2 runs (143 to 144 atoms): 405 to 471 s each on 16 vCPUs (AMD EPYC).", "r²SCAN single points without a core hole and with each, in VASP, from a semilocal warm-up, 3 runs (143 to 144 atoms): 334 to 631 s each on 16 vCPUs (Intel Xeon).", "HSE06 single point without a core hole, in VASP, from a semilocal warm-up, 2 runs (143 to 144 atoms): 1,291 to 1,444 s each on 16 vCPUs (AMD EPYC).", "HSE06 single point with a core hole, in VASP, from a semilocal warm-up, 4 runs (143 to 144 atoms): 765 to 1,327 s each on 16 vCPUs (AMD EPYC, Intel Xeon).", "PBEsol single points without a core hole and with each, in VASP, from a semilocal warm-up, 3 runs (143 to 144 atoms): 226 to 307 s each on 16 vCPUs (AMD EPYC, Intel Xeon).", "PBEsol single point without a core hole, in VASP, from a semilocal warm-up (144 atoms): 263 s on 16 vCPUs (AMD EPYC)."]}